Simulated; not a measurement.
{"formula": "NiCr3(OH)6Cl2", "space_group": "R-3m", "property": "relaxed structure and formation energy", "method": {"name": "r²SCAN+U (U = 2.4 eV on Ni and 1 eV on Cr)", "program": "dft", "known_error": "On oxides and halides with a U in our tests, it missed measured formation enthalpies by 0.03 eV per atom and volumes by 1% on average. Its competing phases and elements may have used any of our builds. Put on one zero, their energies agreed within 0.13 meV per atom in nine of ten, but about one magnetic run in fifty ended in another state."}, "notes": ["A learned potential took the relaxation's first steps, and DFT finished it. No distortion of lower symmetry was looked for, except any that an order of spins or orbitals brings, so the crystal may be unstable against one.", "The hull is built from a list of measured and predicted phases of these elements, in the same method. Most of those were relaxed by a learned potential and then loosely by DFT, which in a few left the potential's cell as it was.", "The energies of the metals with a U, and of O₂, F₂ and Cl₂, each have a shift that is fitted to measured formation enthalpies.", "The formation energy leaves out zero-point energy, which matters with so much hydrogen.", "Our list of phases has no other structure of this formula, so none was compared.", "In our tests on oxides, the gap in r²SCAN with a U missed measured ones by 0.5 eV on average, and was about as often too wide as too narrow.", "r²SCAN+U can choose the wrong magnetic order, or give one to a crystal that really has none."], "caution": "Some of these results are doubtful; see the notes after them.", "structure": {"cell": {"a": 7.132, "c": 13.799}, "sites": [["Ni", "3a", 0, 0, 0], ["Cr", "9d", 0.5, 0, 0.5], ["O", "18h", 0.1246, 0.8754, 0.1023], ["H", "18h", 0.1377, 0.8623, 0.5951], ["Cl", "6c", 0, 0, 0.3136]], "relaxed_in": "r²SCAN+U (U = 2.4 eV on Ni and 1 eV on Cr)", "before_relaxation": {"source": "a calculated one from the Open Quantum Materials Database", "space_group": "R-3m", "cell": {"a": 7.081, "c": 13.743}, "sites": [["Ni", "3a", 0, 0, 0], ["Cr", "9d", 0.5, 0, 0.5], ["O", "18h", 0.1276, 0.8724, 0.0995], ["H", "18h", 0.1334, 0.8666, 0.5991], ["Cl", "6c", 0, 0, 0.3115]]}}, "values": {"formation_energy_eV_per_atom": -1.399, "energy_above_hull_meV_per_atom": 59, "band_gap_eV": 2.36, "gap_is_direct": false, "least_direct_gap_eV": 2.45, "density_g_per_cm3": 3.18, "volume_Å3_per_atom": 11.26, "magnetic_order": "ferrimagnetic", "kind_of_order_is_decided_in_this_method": true, "net_moment_μB_per_formula_unit": 10.0, "dimensions_of_bonding": 3, "is_polar": false, "nearest_neighbours_Å": {"O–H": 0.97, "Cr–O": 2.06, "Ni–O": 2.09, "H–Cl": 2.12}, "neighbours": {"Ni": "6 O at 2.09 Å [NiO₆ octahedron, angles 79 to 101°]", "Cr": "4 O at 2.06 Å and 2 Cl at 2.89 Å [CrO₄Cl₂ octahedron, uneven bonds, angles 81 to 99°]", "O": "1 H at 0.97 Å, 2 Cr at 2.06 Å and 1 Ni at 2.09 Å", "H": "1 O at 0.97 Å, facing 1 Cl at 2.12 Å (O–H···Cl 169°)", "Cl": "3 H at 2.12 Å (bonded to other atoms) and 3 Cr at 2.89 Å"}, "shortest_distances_of_other_pairs_Å": {"Ni–Cr": 3.09, "Cr–Cr": 3.57}, "lowest_mixture_of_other_formulas": [{"formula": "CrO(OH)", "space_group": "Pmn2_1", "share_of_atoms": 0.518, "formation_energy_eV_per_atom": -1.921, "structure_is_from": "the Materials Project"}, {"formula": "CrCl3·6H2O", "space_group": "R-3c", "share_of_atoms": 0.272, "formation_energy_eV_per_atom": -1.186, "structure_is_from": "the Materials Project"}, {"formula": "CrCl3", "space_group": "R-3", "share_of_atoms": 0.099, "formation_energy_eV_per_atom": -1.42, "structure_is_from": "the Materials Project"}, {"formula": "H2", "share_of_atoms": 0.056}, {"formula": "Ni", "share_of_atoms": 0.056}], "energy_above_that_mixture_meV_per_atom": 59}, "notes_on_the_results": {"notes": ["Through its 6 O, Ni shares edges with 6 Cr. Through its 4 O and 2 Cl, Cr shares edges with 2 Ni and 4 Cr.", "The formation energy is relative to Ni's fitted energy, Cr's fitted energy, O₂'s fitted energy, H₂ molecules and Cl₂'s fitted energy.", "The lowest calculated mixture of competing phases rests on the fitted energy of Ni, with which that metal's compounds are usually off by 0.1 eV for each of its atoms, and seldom by over 0.3. Alloys and other metal-rich compounds of Ni are left out in r²SCAN+U, and one of them might lower the mixture.", "Occupations of the d shells' natural orbitals, out of 1 for each spin, with U = 1 eV on Cr and 2.4 eV on Ni: Ni, majority 1.00 × 5 and minority 1.00 × 2, 0.99, 0.14 × 2; Cr, majority 0.99 × 3, 0.95, 0.24 and minority 0.16, 0.07, 0.05, 0.03 × 2.", "The electrons with a U may settle in several states, and this is the lowest that a search found in this cell.", "The band gap is indirect, from Γ to the zone-boundary point k = (0, 0.5, 1). Both edges of the gap belong to the majority spin. The least direct gap within one spin lies at the zone-boundary point k = (0, 0.5, 1). Here k is in the reciprocal axes of the conventional cell."]}, "run_times": {"relaxation_and_ground_state": ["The learned potential PET-OMat, first guess at the structure, which DFT may not use (18 atoms): 10 s on 4 vCPUs (AMD EPYC).", "r²SCAN+U single point, 10 runs (spin-polarised): from 9 s (18 atoms, 50 k-points, light settings) to 18 s (36 atoms, 25 k-points, light settings) on 4 vCPUs (AMD EPYC), summing to 1.8 min.", "r²SCAN+U single point, 4 runs (36 atoms, spin-polarised, light settings): from 12 s (25 k-points) to 17 s (32 k-points) on 16 vCPUs, summing to 55 s.", "r²SCAN+U search for the lowest filling of the orbitals, 2 runs (18 atoms, 3×3×3 k-mesh, spin-polarised, light settings): 9 to 20 s each on 4 vCPUs (AMD EPYC).", "r²SCAN+U relaxation, 3 runs (18 atoms, spin-polarised): from 12 s (243 k-points, 2 steps) to 17 s (243 k-points, 4 steps) on 16 vCPUs (AMD EPYC), summing to 43 s.", "r²SCAN+U single point with band energies, 3 runs (18 atoms, 243 k-points, spin-polarised): from 11 s (bands at 15 k-points) to 16 s (bands at 62 k-points) on 16 vCPUs (AMD EPYC), summing to 39 s.", "Together these used 46 vCPU-minutes."]}}